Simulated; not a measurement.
{"formula": "Ca3Ge2Si2", "space_group": "C2/m", "property": "plasma frequency and Fermi velocity", "method": {"name": "r²SCAN", "program": "The DFT code and BoltzTraP2 26.3.1", "known_error": "In our tests on 28 metals, its plasma frequencies missed the measured ones by 13% in the median and were mostly too high, most of all in the magnets Fe and FeSn, at 1.7 and 2.6 times the measured."}, "notes": ["BoltzTraP2 interpolated the bands from 947 irreducible k-points. The sums over the Fermi surface are at 300 K, without spin–orbit coupling. The plasma frequency is Drude's, unscreened. All electrons are taken to have one mean free path λ, which isn't calculated. Correlations that make electrons heavier are left out."], "values": {"plasma_frequency_eV": 2.64, "rms_fermi_velocity_1e5_m_per_s": 5.01, "resistivity_times_mean_free_path_1e-16_ohm_m2": 38.7, "lowest_plasma_frequency_eV": 1.73, "highest_plasma_frequency_eV": 3.2, "resistivity_times_mean_free_path_along_best_axis_1e-16_ohm_m2": 30.9, "resistivity_times_mean_free_path_along_worst_axis_1e-16_ohm_m2": 75.3}, "structure": {"cell": {"a": 10.788, "b": 4.414, "c": 7.601, "beta": 116.36}, "sites": [["Ca", "2a", 0, 0, 0], ["Ca", "4i", 0.1785, 0, 0.633], ["Ge", "4i", 0.4749, 0, 0.6587], ["Si", "4i", 0.3015, 0, 0.0665]], "relaxed_in": "r²SCAN", "starting_structure": "a calculated one from the Alexandria database"}, "ground_state": {"method": "r²SCAN", "program": "dft", "energy_above_hull_meV_per_atom": 40, "magnetic_order": "none"}, "notes_on_the_results": {"notes": ["The plasma frequency is 3.20 eV along b, 2.77 at 23° from [101] and 1.73 along [10−1], with a root mean square of 2.64. On their own k-mesh, these sums have 0.25 states per eV and atom at the Fermi level.", "The resistivity times λ is 30.9 × 10⁻¹⁶ Ω m² along b, 31.3 at 22° from the normal to the ab plane and 75.3 at 4° from [10−1], with a harmonic mean of 38.7."]}, "run_times": {"this_property": ["r²SCAN single point with band energies, 5 runs (7 atoms, 288 k-points): from 8 s (bands at 357 k-points) to 11 s (bands at 947 k-points) on 16 vCPUs (AMD EPYC), summing to 48 s.", "BoltzTraP2, band interpolation and Boltzmann transport, 3 runs (7 atoms, 4 bands): from 3 s (128 irreducible k-points) to 6 s (947 irreducible k-points) on 4 vCPUs (AMD EPYC), summing to 12 s.", "Together these used 14 vCPU-minutes."]}}